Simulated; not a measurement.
{"formula": "Sc3ZnGa3Ge2", "space_group": "P-62m", "property": "plasma frequency and Fermi velocity", "method": {"name": "r²SCAN", "program": "The DFT code and BoltzTraP2 26.3.1", "known_error": "In our tests on 28 metals, its plasma frequencies missed the measured ones by 13% in the median and were mostly too high, most of all in the magnets Fe and FeSn, at 1.7 and 2.6 times the measured."}, "notes": ["BoltzTraP2 interpolated the bands from 126 irreducible k-points. The sums over the Fermi surface are at 300 K, without spin–orbit coupling. The plasma frequency is Drude's, unscreened. All electrons are taken to have one mean free path λ, which isn't calculated. Correlations that make electrons heavier are left out."], "values": {"plasma_frequency_eV": 3.0, "rms_fermi_velocity_1e5_m_per_s": 3.96, "resistivity_times_mean_free_path_1e-16_ohm_m2": 23.2, "lowest_plasma_frequency_eV": 2.83, "highest_plasma_frequency_eV": 3.09, "resistivity_times_mean_free_path_along_best_axis_1e-16_ohm_m2": 22.1, "resistivity_times_mean_free_path_along_worst_axis_1e-16_ohm_m2": 25.5}, "structure": {"cell": {"a": 6.825, "c": 3.916}, "sites": [["Sc", "3f", 0.3982, 0, 0], ["Zn", "1a", 0, 0, 0], ["Ga", "3g", 0.7503, 0, 0.5], ["Ge", "2d", "1/3", "2/3", 0.5]], "relaxed_in": "r²SCAN", "starting_structure": "a calculated one from the Alexandria database"}, "ground_state": {"method": "r²SCAN", "program": "dft", "energy_above_hull_meV_per_atom": 58, "magnetic_order": "none"}, "notes_on_the_results": {"notes": ["The plasma frequency is 3.09 eV in the ab plane and 2.83 along c, with a root mean square of 3.00. On their own k-mesh, these sums have 0.39 states per eV and atom at the Fermi level.", "The resistivity times λ is 22.1 × 10⁻¹⁶ Ω m² in the ab plane and 25.5 along c, with a harmonic mean of 23.2."]}, "run_times": {"this_property": ["r²SCAN single point with band energies, 2 runs (9 atoms, 360 k-points): 15 s (bands at 56 k-points) and 20 s (bands at 126 k-points) on 4 vCPUs (AMD EPYC).", "r²SCAN single point with band energies (9 atoms, 360 k-points, bands at 320 k-points): 16 s on 16 vCPUs (AMD EPYC).", "BoltzTraP2, band interpolation and Boltzmann transport, 2 runs (9 atoms, 5 bands): 3 s (56 irreducible k-points) and 3 s (126 irreducible k-points) on 4 vCPUs (AMD EPYC).", "Together these used 7.0 vCPU-minutes."]}}